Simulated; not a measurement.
{"formula": "Hf4BiSbP2", "space_group": "P-6m2", "property": "electric field gradients and quadrupole couplings", "method": {"name": "r²SCAN", "program": "dft", "known_error": "In our tests on 74 crystals, 83 quadrupole couplings of various elements lay typically 10% from the measured ones, and within 25% four times in five, though small ones can be far off."}, "notes": ["The gradients are for atoms at rest. Vzz is the tensor's principal value of largest size. A coupling is the size of eQVzz/h, for the isotope's tabulated quadrupole moment Q (Stone, IAEA, INDC(NDS)-0833, 2021, and for Bi arXiv:2503.19488). A site's number counts its element's sites in the structure's order. The gradients are calculated with harder PAW data than usual, which can change the gradients at elements other than Bi by about a tenth.", "Spin–orbit coupling is left out, which can move the gradients at and beside Hf, Bi and Sb. In our tests it moved some heavy elements' by next to nothing, and Bi's in Bi₂Se₃ by over half."], "caution": "Some of these results are doubtful; see the notes after them.", "values": {"sites": {"Hf1": {"Vzz_1e21_V_per_m2": -5.38, "asymmetry": 0.0, "isotope": "177Hf", "quadrupole_coupling_size_MHz": 439, "highest_NQR_line_MHz": 94.0}, "Hf2": {"Vzz_1e21_V_per_m2": -3.25, "asymmetry": 0.0, "isotope": "177Hf", "quadrupole_coupling_size_MHz": 265, "highest_NQR_line_MHz": 56.8}, "Bi": {"Vzz_1e21_V_per_m2": -10.6, "asymmetry": 0.0, "Vzz_axis": "along c", "isotope": "209Bi", "quadrupole_coupling_size_MHz": 108, "highest_NQR_line_MHz": 18.0}, "Sb": {"Vzz_1e21_V_per_m2": -4.08, "asymmetry": 0.0, "isotope": "121Sb", "quadrupole_coupling_size_MHz": 53.6, "highest_NQR_line_MHz": 16.1}, "P": {"Vzz_1e21_V_per_m2": 0.14, "asymmetry": 0.0}}}, "structure": {"cell": {"a": 3.82, "c": 13.222}, "sites": [["Hf", "2g", 0, 0, 0.3543], ["Hf", "2h", "1/3", "2/3", 0.1538], ["Bi", "1a", 0, 0, 0], ["Sb", "1d", "1/3", "2/3", 0.5], ["P", "2i", "2/3", "1/3", 0.2532]], "relaxed_in": "r²SCAN", "starting_structure": "a calculated one from the Open Quantum Materials Database"}, "ground_state": {"method": "r²SCAN", "program": "dft", "energy_above_hull_meV_per_atom": 0, "magnetic_order": "none"}, "notes_on_the_results": {"notes": ["By Löwdin's projections, Bi's p orbital along the axis of Vzz holds 1.27 electrons, and the two across it 1.19 each on average. These counts move charge from anions to cations, so they compare only between sites with like neighbours, and to about 0.03 electron. In our tests an imbalance of under 0.2 electron followed the gradient poorly.", "At Hf1, Hf2, Sb and P, a coarser mesh of k-points may change the gradient by up to a quarter, or by 0.04 × 10²¹ V/m² where it is small."]}, "run_times": {"this_property": ["r²SCAN single point with electric field gradients (8 atoms, 3,087 k-points, 800 eV cutoff): 61 s on 16 vCPUs (AMD EPYC).", "r²SCAN single point with electric field gradients (8 atoms, 1,445 k-points, 800 eV cutoff): 1.8 min on 4 vCPUs (AMD EPYC).", "r²SCAN single point (8 atoms, 676 k-points): 36 s on 4 vCPUs (AMD EPYC).", "Together these used 26 vCPU-minutes."]}}